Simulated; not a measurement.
{"formula": "V12Ga3As", "space_group": "Pmmm", "property": "Bader charges", "method": {"name": "r²SCAN, with Bader's analysis of the density", "program": "our DFT code", "known_error": "In our tests on over 100 crystals, our DFT code's and VASP's mean charges of an element differed by 0.01 e in the median, and by about 0.3 e at most, in perchlorates, where our DFT code's match a calculation with all the electrons."}, "notes": ["Sites are numbered by element in the order of the structure's list, and are given only where an element's atoms differ by 0.05 e or more.", "A Bader charge is not an oxidation state: in a salt it's usually smaller, and in an alloy it also counts how the atoms share the space.", "Our own script averages the atoms' charges, and gives any maximum of the density on a bond between two like atoms of a non-metal or metalloid to those atoms.", "Electrons between the atoms, as in an electride, count as an atom's unless the density has a maximum there.", "The remaining notes are on the crystal's structure and ground state.", "r²SCAN can give a metal moments that are too large, or that the real one lacks, and can choose the wrong order."], "caution": "The crystal's structure or ground state is in some doubt; see the notes after the results.", "values": {"mean_charges_e": {"V": 0.42, "Ga": -1.18, "As": -1.51}, "charges_of_unlike_sites_e": {"V1": 0.38, "V2": 0.45, "V3": 0.43, "V4": 0.42, "V5": 0.42}, "mean_basin_volumes_Å3": {"V": 12.1, "Ga": 17.2, "As": 18.7}}, "structure": {"cell": {"a": 4.764, "b": 4.747, "c": 9.52}, "sites": [["V", "2m", 0, 0.2514, 0], ["V", "2n", 0, 0.2564, 0.5], ["V", "2s", 0.5, 0, 0.1247], ["V", "2s", 0.5, 0, 0.3752], ["V", "4x", 0.2492, 0.5, 0.2543], ["Ga", "1f", 0.5, 0.5, 0], ["Ga", "2q", 0, 0, 0.2518], ["As", "1h", 0.5, 0.5, 0.5]], "relaxed_in": "r²SCAN", "starting_structure": "a calculated one from the Alexandria database"}, "ground_state": {"method": "r²SCAN", "program": "our DFT code", "energy_above_hull_meV_per_atom": 37, "magnetic_order": "antiferromagnetic", "kind_of_order_is_decided_in_this_method": false}, "notes_on_the_results": {"notes": ["The remaining notes are on the crystal's structure and ground state.", "The magnetic order is undecided, since the lowest states are too close to rank with confidence."]}, "run_times": {"this_property": ["Our DFT code, r²SCAN single point with Bader charges (32 atoms, 216 k-points, spin-polarised): 5.9 min on 16 vCPUs (AMD EPYC)."]}}